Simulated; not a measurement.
{"formula": "La2(CN2)NCl", "space_group": "Cmmm", "property": "orbital make-up of the electronic states", "method": {"name": "r²SCAN, with Löwdin's projections of the states", "program": "our DFT code", "known_error": "In our tests on 61 crystals, our DFT code and VASP agreed within 0.05 eV on a centre and 1 point on a share nine times in ten, but another choice of orbitals often changes a share by 10 to 60% of itself, and typically moves a centre by 0.1 eV, or by 0.3 for an early metal's d and 0.7 for a metal's p."}, "notes": ["Our DFT code projects the states on free atoms' orbitals, made orthogonal by Löwdin's method, and our own script averages over energy, so counts and shares are approximate.", "A shell's centre is the mean energy of the middle 80% of its filled states, over all its element's atoms, and its marks are the means around their 10% and 90% points. Its count includes its share of the bonds, so a formally empty shell has one too.", "What a shell has below the lowest energy that is counted, as in the 2s bands of N, O and F, is left out, so its count can be short.", "Energies are from the valence-band top, and states are counted down to −12 eV. A shell may have gaps between its marks, so its centre is a mean and needn't be a level. Weight in a distant band can pull a mark far out, and the centre too.", "The shares of the highest filled and the lowest empty state are means over any states that are degenerate with them. Those within 0.3 eV can differ, since a flatter band nearby can outweigh that state.", "The rest of the states lies in shells that aren't named, such as most elements' outer s, or in no orbital, as between the atoms. Most metals' empty p shells aren't projected on, so their neighbours' counts and shares take in part of that weight.", "The d shell of La is wide enough to take in part of the neighbours' states, so its weight in the filled states can be too high.", "The f shell of La is empty in the free atom, so its count is mixed in from other states, and its weight in the filled states depends much on the projection.", "r²SCAN puts the empty f levels of La too low, so their share of the lowest empty states can be too high.", "The remaining notes are on the crystal's structure and ground state.", "The gap in r²SCAN is typically 20 to 30% too narrow, by our tests."], "values": {"filled_shells": {"La 5d": {"electrons_per_atom": 1.5, "centre_eV": -3.0, "lower_mark_eV": -8.4, "upper_mark_eV": -0.9}, "La 4f": {"electrons_per_atom": 0.2, "centre_eV": -1.75, "lower_mark_eV": -6.5, "upper_mark_eV": -0.5}, "C 2p": {"electrons_per_atom": 1.9, "centre_eV": -5.82, "lower_mark_eV": -6.1, "upper_mark_eV": -5.2}, "N 2p": {"electrons_per_atom": 3.8, "centre_eV": -3.06, "lower_mark_eV": -6.4, "upper_mark_eV": -0.8}, "Cl 3p": {"electrons_per_atom": 5.5, "centre_eV": -3.8, "lower_mark_eV": -4.5, "upper_mark_eV": -3.1}}, "shares_within_0.3_eV_of_the_valence_band_top_percent": {"N 2p": 76, "La 5d": 10, "La 4f": 9, "the rest": 4}, "shares_within_0.3_eV_of_the_conduction_band_bottom_percent": {"La 5d": 68, "La 4f": 13, "N 2p": 7, "C 2p": 3, "Cl 3p": 1, "the rest": 7}, "shares_of_the_highest_filled_state_percent": {"N 2p": 79, "La 4f": 10, "La 5d": 6, "the rest": 5}, "shares_of_the_lowest_empty_state_percent": {"La 5d": 72, "La 4f": 8, "C 2p": 7, "N 2p": 5, "Cl 3p": 1, "the rest": 9}}, "structure": {"cell": {"a": 9.632, "b": 13.447, "c": 3.945}, "sites": [["La", "4g", 0.2116, 0, 0], ["La", "4j", 0, 0.3619, 0.5], ["C", "4e", 0.25, 0.25, 0], ["N", "4h", 0.3441, 0, 0.5], ["N", "8p", 0.1729, 0.3225, 0], ["Cl", "4j", 0, 0.1227, 0.5]], "relaxed_in": "r²SCAN", "starting_structure": "a measured one from the Crystallography Open Database"}, "ground_state": {"method": "r²SCAN", "program": "our DFT code", "energy_above_hull_meV_per_atom": 0, "magnetic_order": "none"}, "run_times": {"this_property": ["Our DFT code, r²SCAN single point with density of states (14 atoms, 112 k-points, 686-point k-mesh for the density of states): 20 s on 16 vCPUs (AMD EPYC)."]}}